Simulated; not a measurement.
{"formula": "Hg4CdS5", "space_group": "P3m1", "property": "electronic permittivity and Born charges", "method": {"name": "HSE06 perturbation theory, with the ions held, on the structure from r²SCAN+rVV10", "program": "dft", "known_error": "In our tests of HSE06 on 19 crystals without moments, the electronic permittivity was typically 2% from the measured one, and at worst 35% too low."}, "notes": ["The structure's stability wasn't tested in HSE06."], "caution": "Some of these results are doubtful; see the notes after them.", "structure": {"cell": {"a": 4.165, "c": 33.946}, "sites": [["Hg", "1a", 0, 0, 0], ["Hg", "1a", 0, 0, 0.1988], ["Hg", "1a", 0, 0, 0.3979], ["Hg", "1a", 0, 0, 0.5987], ["Hg", "1a", 0, 0, 0.7994], ["Hg", "1b", "1/3", "2/3", 0.4984], ["Hg", "1b", "1/3", "2/3", 0.6991], ["Hg", "1b", "1/3", "2/3", 0.8998], ["Cd", "1b", "1/3", "2/3", 0.1], ["Cd", "1b", "1/3", "2/3", 0.2989], ["S", "1a", 0, 0, 0.1235], ["S", "1a", 0, 0, 0.3225], ["S", "1a", 0, 0, 0.5233], ["S", "1a", 0, 0, 0.724], ["S", "1a", 0, 0, 0.9247], ["S", "1b", "1/3", "2/3", 0.025], ["S", "1b", "1/3", "2/3", 0.224], ["S", "1b", "1/3", "2/3", 0.423], ["S", "1b", "1/3", "2/3", 0.6237], ["S", "1b", "1/3", "2/3", 0.8244]], "relaxed_in": "r²SCAN+rVV10", "starting_structure": "a calculated one from the Alexandria database"}, "values": {"electronic_permittivity": null, "refractive_index": null, "principal_refractive_indices": null, "birefringence": null, "reflectance_below_the_gap": null, "electronic_polarisability_Å3_per_formula_unit": null, "electronic_permittivity_tensor": null, "born_charges_e": null}, "ground_state": {"method": "r²SCAN+rVV10", "program": "dft", "energy_above_hull_meV_per_atom": 36, "magnetic_order": "none"}, "notes_on_the_results": {"notes": ["The numbers that follow are only as calculated, and are too unsure to count as results. The response to a field didn't converge with the k-points of our usual mesh, and no finer one was run.", "Electronic permittivity ε∞, with the ions held: 6.96 in the plane of a and b and 7.44 along c, with a mean of 7.12. Well below the gap and above the vibrations, the mean gives a refractive index of 2.668, and the birefringence is 0.089, with the higher index for a field along c.", "Born charges in e, as means over directions, with their range over an element's sites: Hg +2.69 to +2.80, Cd +2.36, S −2.76 to −2.43.", "Where the gap without exact exchange is narrow or closed, as it is here, HSE06's electronic permittivity can be far off.", "Spin–orbit coupling closes the gap in r²SCAN+rVV10, so these values, which leave it out, may be far off.", "The remaining notes are on the crystal's structure and ground state.", "In r²SCAN+rVV10, a gap as narrow as this crystal's is often half the real one, or less."]}, "run_times": {"this_property": ["HSE06 single point (20 atoms, 27 k-points): 75 s on 16 vCPUs (AMD EPYC).", "HSE06 DFPT permittivity and Born charges with their ground state (20 atoms, 27 k-points): 21 min on 32 vCPUs (AMD EPYC).", "Together these used 11 vCPU-hours."]}}